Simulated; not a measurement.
{"formula": "CdP4", "space_group": "P2_1/c", "property": "relaxed structure and ground state", "method": {"name": "optB88-vdW", "program": "VASP 6.6.1", "in_general": "The crystal is relaxed with density functional theory in VASP, a plane-wave PAW code, using optB88-vdW, a nonlocal van der Waals functional, with spin. DFT starts from a learned potential's guess (PET-MAD or PET-OMat) where that lies near the starting structure, and from the starting structure too where the guess goes far. A few collinear magnetic orders are tried wherever a moment survives, and the relaxation keeps the starting symmetry unless such an order lowers it. All this is at 0 K, for perfectly ordered crystals, without zero-point energy, spin–orbit coupling or a Hubbard U. VASP gives the energies, forces and stresses, and our own optimiser moves the atoms and the cell, with the stress corrected for the finite cutoff."}, "values": {"volume_Å3_per_atom": 21.01, "density_g_per_cm3": 3.74, "formation_energy_eV_per_atom": -0.093, "band_gap_eV": 0.44, "least_direct_gap_eV": 0.6, "magnetic_order": "none"}, "structure": {"cell": {"a": 5.309, "b": 5.2, "c": 7.716, "beta": 99.51}, "sites": [["Cd", "2a", 0, 0, 0], ["P", "4e", 0.26, 0.2096, 0.752], ["P", "4e", 0.3975, 0.6047, 0.0991]], "relaxed_in": "optB88-vdW", "starting_structure": "a measured one from the Crystallography Open Database", "before_relaxation": {"space_group": "P2_1/c", "cell": {"a": 5.27, "b": 5.19, "c": 7.66, "beta": 99.47}, "sites": [["Cd", "2a", 0, 0, 0], ["P", "4e", 0.259, 0.205, 0.75], ["P", "4e", 0.398, 0.603, 0.097]]}}, "measured": ["Measured at an unlisted temperature: a = 5.270 Å, b = 5.190 Å, c = 7.660 Å and β = 99.47° (Krebs et al., Zeitschrift für anorganische und allgemeine Chemie 285, 15, 1956; COD 1537549). The relaxed volume is 1.7% larger. In the measured cell, the relaxed fractional coordinates put every atom within 0.03 Å of its measured place."], "notes_on_the_results": {"notes": ["Relaxed CdP₄: space group P2_1/c, 10 atoms in the primitive cell, 21.01 Å³ per atom, 3.74 g/cm³", "Neighbours: Cd has 6 P (2 at 2.66, 2 at 2.76 and 2 at 2.95 Å) [CdP₆ octahedron, uneven bonds, angles 87 to 93°]. P1 has 2 P at 2.21 Å (107° apart) and 2 Cd at 2.66 and 2.76 Å. P2 has 3 P (2 at 2.21 and 1 at 2.29 Å) and 1 Cd at 2.95 Å.", "Formation energy: −0.093 eV per atom, from hcp Cd (space group P6_3/mmc) and black P (space group Cmce; measured enthalpies usually start from red P or else from white P, which lies higher).", "Magnetism: no moments survive from a start with parallel spins.", "Band gap (optB88-vdW): 0.44 eV, indirect, from Γ to a point near k = (0.12, 0, −0.21). At their nearest, the two edges' k-points lie 0.20 Å⁻¹ apart. The least direct gap is 0.60 eV, at a point near k = (0.04, 0, −0.01). Here k is in the reciprocal axes of the conventional cell."]}, "run_times": {"this_calculation": ["VASP, optB88-vdW single point, 3 runs (10 atoms): from 30 s (24 k-points, spin-polarised, light settings) to 56 s (96 k-points) on 16 vCPUs, summing to 2.2 min.", "The learned potential PET-OMat, finite-difference Hessian to precondition DFT's relaxation (10 atoms): 14 s on 4 vCPUs (AMD EPYC).", "VASP, optB88-vdW relaxation (10 atoms, 48 k-points, 5 steps): 3.5 min on 16 vCPUs (AMD EPYC).", "VASP, optB88-vdW single point with band energies (10 atoms, 96 k-points, bands at 247 k-points): 2.7 min on 16 vCPUs (Intel Xeon).", "Together these used 2.3 vCPU-hours."]}}